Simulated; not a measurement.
{"formula": "Cu2Ag2Zn3", "space_group": "C2/m", "property": "Bader charges", "method": {"name": "r²SCAN, with Bader's analysis of the density", "program": "our DFT code", "known_error": "In our tests on over 100 crystals, our DFT code's and VASP's mean charges of an element differed by 0.01 e in the median, and by about 0.3 e at most, in perchlorates, where our DFT code's match a calculation with all the electrons."}, "notes": ["A Bader charge is not an oxidation state: in a salt it's usually smaller, and in an alloy it also counts how the atoms share the space.", "Our own script averages the atoms' charges, and gives any maximum of the density on a bond between two like atoms of a non-metal or metalloid to those atoms.", "Electrons between the atoms, as in an electride, count as an atom's unless the density has a maximum there."], "values": {"mean_charges_e": {"Cu": -0.07, "Ag": -0.27, "Zn": 0.23}, "mean_basin_volumes_Å3": {"Cu": 13.0, "Ag": 17.0, "Zn": 12.9}}, "structure": {"cell": {"a": 8.461, "b": 3.907, "c": 6.03, "beta": 97.91}, "sites": [["Cu", "4i", 0.1322, 0, 0.4241], ["Ag", "4i", 0.2923, 0, 0.8469], ["Zn", "2a", 0, 0, 0], ["Zn", "4i", 0.4184, 0, 0.3077]], "relaxed_in": "r²SCAN", "starting_structure": "a calculated one from the Alexandria database"}, "ground_state": {"method": "r²SCAN", "program": "our DFT code", "energy_above_hull_meV_per_atom": 66, "magnetic_order": "none"}, "run_times": {"this_property": ["Our DFT code, r²SCAN single point with Bader charges (7 atoms, 972 k-points): 10 s on 16 vCPUs (AMD EPYC)."]}}